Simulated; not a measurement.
{"formula": "KSrZn2F8", "space_group": "I-4", "property": "relaxed structure and formation energy", "method": {"name": "r²SCAN", "program": "dft", "known_error": "On oxides and halides in our tests, it missed measured formation enthalpies by 0.07 eV per atom and volumes by 1% on average. Its competing phases and elements may have used any of our builds. Put on one zero, their energies agreed within 0.13 meV per atom in nine of ten, but about one magnetic run in fifty ended in another state."}, "notes": ["A learned potential took the relaxation's first steps, and DFT finished it. No distortion of lower symmetry was looked for, except any that an order of spins or orbitals brings, so the crystal may be unstable against one.", "The hull is built from a list of measured and predicted phases of these elements, in the same method. Most of those were relaxed by a learned potential and then loosely by DFT, which in a few left the potential's cell as it was.", "The states at the Fermi level are averaged over about 0.1 eV.", "A label such as Zn1 counts that element's sites, in the structure's order.", "The formation energy is relative to bcc K, fcc Sr (ferromagnetic in r²SCAN, unlike the real metal; the moments lower that metal by about 8 meV per Sr atom), hcp Zn and F₂ molecules.", "Our list of phases has no other structure of this formula, so none was compared.", "Without a U, r²SCAN can turn an insulating oxide or halide with moments into a metal.", "r²SCAN can give a metal moments that are too large, or that the real one lacks, and can choose the wrong order."], "caution": "Some of these results are doubtful; see the notes after them.", "values": {"formation_energy_eV_per_atom": -2.808, "energy_above_hull_meV_per_atom": 95, "cohesive_energy_eV_per_atom": 3.86, "band_gap_eV": 0.0, "states_at_fermi_level_per_eV_per_atom": 0.69, "unenhanced_sommerfeld_coefficient_mJ_per_K2_per_mol_of_atoms": 1.63, "density_g_per_cm3": 3.76, "volume_Å3_per_atom": 15.07, "magnetic_order": "ferromagnetic", "kind_of_order_is_decided_in_this_method": false, "net_moment_μB_per_formula_unit": 1.0, "dimensions_of_bonding": 3, "is_polar": false, "nearest_neighbours_Å": {"Zn–F": 1.86, "Sr–F": 2.48, "K–F": 2.62}, "neighbours": {"K": "8 F (4 at 2.62 and 4 at 2.69 Å) [KF₈ triangular dodecahedron]", "Sr": "8 F (4 at 2.48 and 4 at 2.51 Å) [SrF₈ triangular dodecahedron]", "Zn1": "4 F at 1.88 Å [ZnF₄ tetrahedron, angles 105 to 119°]", "Zn2": "4 F at 1.86 Å [ZnF₄ tetrahedron, angles 101 to 128°]", "F1": "1 Zn at 1.88 Å, 1 Sr at 2.51 Å and 1 K at 2.62 Å", "F2": "1 Zn at 1.86 Å, 1 Sr at 2.48 Å and 1 K at 2.69 Å"}, "shortest_distances_of_other_pairs_Å": {"K–Zn": 3.96, "Sr–Zn": 3.96}, "lowest_mixture_of_other_formulas": [{"formula": "K3Zn5F15", "space_group": "P4/mbm", "share_of_atoms": 0.639, "formation_energy_eV_per_atom": -2.546, "structure_is_by_analogy": true}, {"formula": "SrF2", "space_group": "Fm-3m", "share_of_atoms": 0.25, "formation_energy_eV_per_atom": -4.24, "structure_is_from": "the Materials Project"}, {"formula": "ZnF2", "space_group": "P4_2/mnm", "share_of_atoms": 0.083, "formation_energy_eV_per_atom": -2.591, "structure_is_from": "the Materials Project"}, {"formula": "F2", "space_group": "C2/c", "share_of_atoms": 0.028, "formation_energy_eV_per_atom": -0.048, "structure_is_from": "the Materials Project"}], "energy_above_that_mixture_meV_per_atom": 95}, "structure": {"cell": {"a": 5.607, "c": 11.508}, "sites": [["K", "2a", 0, 0, 0], ["Sr", "2c", 0, 0.5, 0.25], ["Zn", "2b", 0, 0, 0.5], ["Zn", "2d", 0, 0.5, 0.75], ["F", "8g", 0.1455, 0.2489, 0.4166], ["F", "8g", 0.1713, 0.7431, 0.8213]], "relaxed_in": "r²SCAN", "before_relaxation": {"source": "a calculated one from the Alexandria database", "space_group": "I-4", "cell": {"a": 5.697, "c": 11.841}, "sites": [["K", "2a", 0, 0, 0], ["Sr", "2c", 0, 0.5, 0.25], ["Zn", "2b", 0, 0, 0.5], ["Zn", "2d", 0, 0.5, 0.75], ["F", "8g", 0.1408, 0.2511, 0.4161], ["F", "8g", 0.1707, 0.7463, 0.8204]]}}, "notes_on_the_results": {"notes": ["Through its 8 F, Sr shares corners with 8 Zn. Through its 4 F, each Zn shares corners with 4 Sr. That count leaves out K.", "The magnetic order is undecided, since the lowest states are too close to rank with confidence.", "The Zn ions lie on a symmetry axis and, by a rough count from the net moment, may have their d level partly filled. Uniform strains that split it led to no clearly lower state, but no run started from a Jahn–Teller distortion that alternates from ion to ion. So r²SCAN could have missed a gap that needs such a distortion, or an order of the orbitals or charges.", "Its Fermi level lies about 0.2 eV below a gap of about 6.0 eV, with 1 hole between them for every 12 atoms."]}, "run_times": {"relaxation_and_ground_state": ["The learned potential PET-MAD, first guess at the structure, which DFT may not use (12 atoms): 11 s on 4 vCPUs (Intel Xeon).", "r²SCAN single point, 7 runs (12 atoms): from 12 s (5×5×5 k-mesh, light settings) to 23 s (75 k-points, spin-polarised, light settings) on 4 vCPUs (Intel Xeon), summing to 2.2 min.", "r²SCAN single point, 9 runs (spin-polarised): from 12 s (12 atoms, 256 k-points, light settings) to 7.7 min (48 atoms, 256 k-points) on 16 vCPUs (Intel Xeon), summing to 15 min.", "r²SCAN relaxation (12 atoms, 200 k-points, spin-polarised, 9 steps): 27 s on 16 vCPUs (Intel Xeon).", "r²SCAN single point with band energies, 2 runs (12 atoms, 1,024 k-points, spin-polarised): 34 s (bands at 3 k-points) and 93 s (bands at 168 k-points) on 16 vCPUs (Intel Xeon).", "Together these used 4.8 vCPU-hours."]}}